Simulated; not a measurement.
{"formula": "BaF4", "space_group": "P2_1/m", "property": "infrared spectrum", "method": {"name": "r²SCAN, from the harmonic vibrations at Γ and the Born charges", "program": "dft", "known_error": "In our tests of r²SCAN on 200 measured infrared and Raman lines of 41 crystals, half of the frequencies were within 1.6% and nine in ten within 7%, soft ones worst, but no intensity was compared with a measurement."}, "notes": ["By symmetry, the optical modes are 10Ag + 5Bg, seen in Raman spectra alone; and 4Au + 8Bu, seen in infrared spectra alone.", "Only a few kinds of bond are examined in naming a mode's motion, so it may also stretch others.", "The lines are at their harmonic, transverse frequencies. Stability away from Γ wasn't calculated. Intensities are areas, averaged over directions and for a mole of the formula as it's written. A relative one has the largest as 100, and is null where symmetry forbids the line. Brackets give the direction of the field that is absorbed. Only the main shares of the kinetic energy are given.", "The remaining notes are on the crystal's structure and ground state.", "The gap of a halide in r²SCAN is typically 25 to 35% too narrow, by our tests."], "caution": "Some of these results are doubtful; see the notes after them.", "structure": {"cell": {"a": 4.569, "b": 4.696, "c": 6.552, "beta": 92.22}, "sites": [["Ba", "2e", 0.2491, 0.25, 0.2516], ["F", "2e", 0.1072, 0.25, 0.6792], ["F", "2e", 0.3976, 0.25, 0.8244], ["F", "2e", 0.7352, 0.25, 0.4928], ["F", "2e", 0.7657, 0.25, 0.0082]], "relaxed_in": "r²SCAN", "starting_structure": "a calculated one from the Open Quantum Materials Database"}, "values": {"infrared_active_lines": 12, "strongest_line_cm-1": 199, "its_intensity_km_per_mol": 753, "total_intensity_km_per_mol": 1596, "highest_polar_longitudinal_frequency_cm-1": 566, "lines": [{"frequency_cm-1": 8, "symmetry": "Ag", "relative_intensity": null, "raman_active": true, "kinetic_energy": "Ba 67%, F 33%"}, {"frequency_cm-1": 62, "symmetry": "Bg", "relative_intensity": null, "raman_active": true, "kinetic_energy": "Ba 84%, F 16%"}, {"frequency_cm-1": 85, "symmetry": "Ag", "relative_intensity": null, "raman_active": true, "kinetic_energy": "Ba 80%, F 20%"}, {"frequency_cm-1": 118, "symmetry": "Au (∥ b)", "relative_intensity": 14, "raman_active": false, "kinetic_energy": "F 75%, Ba 25%", "motion": "stretches Ba–F"}, {"frequency_cm-1": 119, "symmetry": "Bu (⊥ b)", "relative_intensity": 20, "raman_active": false, "kinetic_energy": "F 65%, Ba 35%", "motion": "stretches Ba–F"}, {"frequency_cm-1": 121, "symmetry": "Au (∥ b)", "relative_intensity": 6, "raman_active": false, "kinetic_energy": "F 90%", "motion": "stretches Ba–F"}, {"frequency_cm-1": 125, "symmetry": "Ag", "relative_intensity": null, "raman_active": true, "kinetic_energy": "F 62%, Ba 38%"}, {"frequency_cm-1": 136, "symmetry": "Bu (⊥ b)", "relative_intensity": 10, "raman_active": false, "kinetic_energy": "F 65%, Ba 35%"}, {"frequency_cm-1": 147, "symmetry": "Bg", "relative_intensity": null, "raman_active": true, "kinetic_energy": "F 84%, Ba 16%"}, {"frequency_cm-1": 151, "symmetry": "Ag", "relative_intensity": null, "raman_active": true, "kinetic_energy": "F 97%"}, {"frequency_cm-1": 199, "symmetry": "Bu (⊥ b)", "relative_intensity": 100, "raman_active": false, "kinetic_energy": "F 99%"}, {"frequency_cm-1": 201, "symmetry": "Bg", "relative_intensity": null, "raman_active": true, "kinetic_energy": "F 100%"}, {"frequency_cm-1": 201, "symmetry": "Ag", "relative_intensity": null, "raman_active": true, "kinetic_energy": "F 100%"}, {"frequency_cm-1": 201, "symmetry": "Bu (⊥ b)", "relative_intensity": 60, "raman_active": false, "kinetic_energy": "F 100%"}, {"frequency_cm-1": 213, "symmetry": "Ag", "relative_intensity": null, "raman_active": true, "kinetic_energy": "F 97%"}, {"frequency_cm-1": 235, "symmetry": "Bg", "relative_intensity": null, "raman_active": true, "kinetic_energy": "F 99%", "motion": "stretches Ba–F"}, {"frequency_cm-1": 236, "symmetry": "Bu (⊥ b)", "relative_intensity": 0, "raman_active": false, "kinetic_energy": "F 99%"}, {"frequency_cm-1": 236, "symmetry": "Au (∥ b)", "relative_intensity": 0, "raman_active": false, "kinetic_energy": "F 99%"}, {"frequency_cm-1": 266, "symmetry": "Ag", "relative_intensity": null, "raman_active": true, "kinetic_energy": "F 91%"}, {"frequency_cm-1": 316, "symmetry": "Ag", "relative_intensity": null, "raman_active": true, "kinetic_energy": "F 100%"}, {"frequency_cm-1": 319, "symmetry": "Bu (⊥ b)", "relative_intensity": 0, "raman_active": false, "kinetic_energy": "F 100%"}, {"frequency_cm-1": 321, "symmetry": "Bg", "relative_intensity": null, "raman_active": true, "kinetic_energy": "F 100%"}, {"frequency_cm-1": 321, "symmetry": "Ag", "relative_intensity": null, "raman_active": true, "kinetic_energy": "F 100%"}, {"frequency_cm-1": 327, "symmetry": "Bu (⊥ b)", "relative_intensity": 0, "raman_active": false, "kinetic_energy": "F 100%"}, {"frequency_cm-1": 344, "symmetry": "Au (∥ b)", "relative_intensity": 0, "raman_active": false, "kinetic_energy": "F 100%"}, {"frequency_cm-1": 511, "symmetry": "Ag", "relative_intensity": null, "raman_active": true, "kinetic_energy": "F 100%"}, {"frequency_cm-1": 566, "symmetry": "Bu (⊥ b)", "relative_intensity": 0, "raman_active": false, "kinetic_energy": "F 100%"}]}, "ground_state": {"method": "r²SCAN", "program": "dft", "energy_above_hull_meV_per_atom": 12, "magnetic_order": "none"}, "notes_on_the_results": {"notes": ["The Born charges, as means over directions and each element's atoms, are 2.80 for Ba and −0.70 for F. A line's dipole needn't follow from the mean Born charges, since their principal values run from −3.09 to 1.63 for F.", "The lowest vibration at Γ, at 8 cm⁻¹, is too near zero to tell whether the crystal would distort.", "The remaining notes are on the crystal's structure and ground state.", "The crystal's structure is within 0.1 Å of space group R-3m.", "The crystal's relaxation began in space group P-1 with 10 atoms in the primitive cell, and ended within 0.03 Å of the higher symmetry of space group P2_1/m."]}, "run_times": {"this_property": ["r²SCAN DFPT Γ-point phonons, permittivity and Born charges with their ground state (10 atoms, 96 k-points, further k-points of its own for the field's response): 38 s on 16 vCPUs (AMD EPYC)."]}}